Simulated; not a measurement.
{"formula": "La4Cu4O4SeS3", "space_group": "P4mm", "property": "electric field gradients and quadrupole couplings", "method": {"name": "r²SCAN", "program": "dft", "known_error": "In our tests on 74 crystals, 83 quadrupole couplings of various elements lay typically 10% from the measured ones, and within 25% four times in five, though small ones can be far off."}, "notes": ["The gradients are for atoms at rest. Vzz is the tensor's principal value of largest size. A coupling is the size of eQVzz/h, for the isotope's tabulated quadrupole moment Q (Stone, IAEA, INDC(NDS)-0833, 2021). A site's number counts its element's sites in the structure's order.", "The remaining notes are on the crystal's structure and ground state.", "r²SCAN binds monovalent Cu in oxides too weakly against divalent Cu and the metal, by about 0.1 eV for each Cu atom in our test against measurement. So it makes Cu₂O unstable against CuO and Cu, though the real one is stable.", "r²SCAN puts Cu's and Ag's filled d levels too high, so such a compound's gap is typically 0.6 to 1.1 eV too narrow, and can close."], "structure": {"cell": {"a": 5.662, "c": 8.597}, "sites": [["La", "1a", 0, 0, -0.0023], ["La", "1b", 0.5, 0.5, 0], ["La", "2c", 0.5, 0, 0.2916], ["Cu", "4d", 0.263, 0.263, 0.6541], ["O", "4d", 0.2499, 0.2499, 0.1451], ["Se", "1a", 0, 0, 0.4892], ["S", "1b", 0.5, 0.5, 0.4838], ["S", "2c", 0.5, 0, 0.8068]], "relaxed_in": "r²SCAN", "starting_structure": "a calculated one from the Materials Project"}, "values": {"sites": {"La1": {"Vzz_1e21_V_per_m2": 6.44, "asymmetry": 0.0, "isotope": "139La", "quadrupole_coupling_size_MHz": 32.1, "highest_NQR_line_MHz": 6.87}, "La2": {"Vzz_1e21_V_per_m2": 5.96, "asymmetry": 0.0, "isotope": "139La", "quadrupole_coupling_size_MHz": 29.7, "highest_NQR_line_MHz": 6.36}, "La3": {"Vzz_1e21_V_per_m2": 6.57, "asymmetry": 0.21, "isotope": "139La", "quadrupole_coupling_size_MHz": 32.7, "highest_NQR_line_MHz": 6.98}, "Cu": {"Vzz_1e21_V_per_m2": 1.15, "asymmetry": 0.59, "Vzz_axis": "at 64° to its shortest bond (to S)", "isotope": "63Cu", "quadrupole_coupling_size_MHz": 6.13, "highest_NQR_line_MHz": 3.24}, "O": {"Vzz_1e21_V_per_m2": 0.86, "asymmetry": 0.07, "isotope": "17O", "quadrupole_coupling_size_MHz": 0.53, "highest_NQR_line_MHz": 0.159}, "Se": {"Vzz_1e21_V_per_m2": -2.5, "asymmetry": 0.0}, "S1": {"Vzz_1e21_V_per_m2": 0.72, "asymmetry": 0.0, "isotope": "33S", "quadrupole_coupling_size_MHz": 1.2, "highest_NQR_line_MHz": 0.602}, "S2": {"Vzz_1e21_V_per_m2": 2.45, "asymmetry": 0.62, "isotope": "33S", "quadrupole_coupling_size_MHz": 4.12, "highest_NQR_line_MHz": 2.19}}}, "ground_state": {"method": "r²SCAN", "program": "dft", "energy_above_hull_meV_per_atom": 1, "magnetic_order": "none"}, "notes_on_the_results": {"notes": ["By Löwdin's projections, Cu's d orbitals hold 9.82 electrons, and dxy + dx²−y² − (dxz + dyz)/2 − dz² is −0.01, with z along the axis of Vzz. These counts move charge from anions to cations, so they compare only between sites with like neighbours, and to about 0.03 electron. A positive imbalance makes Vzz more positive, but uneven p orbitals, which aren't counted, often outweigh it."]}, "run_times": {"this_property": ["r²SCAN single point with electric field gradients (16 atoms, 150 k-points): 29 s on 4 vCPUs (AMD EPYC).", "r²SCAN single point (16 atoms, 150 k-points): 45 s on 4 vCPUs (AMD EPYC).", "Together these used 4.9 vCPU-minutes."]}}